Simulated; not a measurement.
{"film": "amorphous In–Si oxide (In:Si = 5:1)", "defect": "one added H", "series": "Added H atoms in amorphous In–Si oxide (In:Si = 5:1), from site to site", "method": "Plane-wave PAW DFT in our DFT code, at the one k-point (¼, ¼, ¼) and at the film's own fixed lattice. r²SCAN found the structures, with the middle of a smooth cutoff at 330 eV in the searches and then at 540 eV. HSE06, DD-PBE0 and HISS are single points at those structures, at 510 eV. DD-PBE0 has 1/ε∞ = 0.274 of exact exchange, by the film's calculated ε∞, and HISS is a double range-separated hybrid. An even number of electrons was relaxed without spin, and then tested for a lower magnetic state in r²SCAN, but in the hybrids only at saddles with a narrow gap. \"HSE06, relaxed\" is no single point, but has each structure converged again in HSE06. At each charge DFT relaxed starting structures about the site, and for a full shell that stayed there a learned potential proposed more. The lowest form at the site was taken, which needn't be the lowest in the cell. Where hops were searched, it then settled, step by step, into any lower minimum that it reaches with its electrons kept, either over less than 0.2 eV or, if that minimum is no hop away, by a way no higher than its lowest hop. Values are for the settled form unless they say otherwise. H was searched throughout one sphere, of radius 3.5 Å about an O, so its forms lie at different places. At +1 it's a hydroxyl. At −1 it was searched as H⁻ on metal, and separately as a hydroxyl beside two electrons that metals trap within 4.2 Å of the H, and a level takes the lower of those in each method unless it says otherwise. That second search mostly began by drawing two metals together as the O between them made way, or by making room for a lone pair on any Sn, Sb or Ge. It had no learned potential, hops or settling, so how fast its form arises is unknown, and charge 0 wasn't started from it. A formation energy has the Fermi level at the conduction edge, counts O from ½O₂ and H from ½H₂ at rest, and has Kumagai and Oba's correction for a charge's images. A level (q/q′) is the Fermi level at which those charges tie. Levels are counted from the same method's conduction edge in the perfect cell, with its atoms at rest, so a negative one is in the gap and a positive one in the band. That edge is at Γ, from a 2×2×2 mesh. Electrons that spread over more than a quarter of the atoms are the band's, and give no value. Atoms' shares and charges, lengths and harmonic wavenumbers are r²SCAN's. A free energy adds the ideal gas and three modes for each atom that comes or goes, and no other change in the film's vibrations or edges. To see whether the glass itself had relaxed, each full shell's form was undone, with any missing O put back in the best of up to 25 holes. A form one hop away wasn't, and may include such a gain. It's the end of one of the lowest few hops, and others may end lower. A metal counts as bonded to O and to H within 2.65 and 2.45 Å for In and 2.15 and 1.95 Å for Si. A bond to O is broken or made if it passes that by 0.15 Å on both sides. Coordinates are in Å from the O, the vacant site, the H or the middle of two H.", "film's_making": "The film is modelled by 6 cubic and periodic cells of 155 atoms, with no surface and no hydrogen of their own. They're fully oxidised (In at +3, Si at +4), so no cation dopes them, and they have no carriers. A learned potential cooled each from a melt, at 30 K/ps from 1,900 to 700 K, at no pressure. Its cations began mixed at random, and cells so small can't show whether they would separate. r²SCAN relaxed the cells to zero pressure, though a cube keeps a shear stress, mostly of 1 to 2 GPa, and aged them: it put a vacancy (neutral, and +2) or a proton at each O, or a hydride beside each metal atom, relaxed, undid that and relaxed again, and kept forms that were over 0.04 eV lower with no O–O or metal–metal bond. A wider search can still find lower ones. A sputtered or ALD film isn't made so, and its structure may differ.", "known_errors": "A random sample of defects was repeated, across some tens of amorphous oxides of In or Sn with various other cations. At the same structures, 34 r²SCAN levels differed in VASP by 0.03 eV, and 70 formation energies by 0.05 (root mean squares; 2 and 4% of the gap). From each method's conduction edge, 136 levels lay on average 0.53 eV higher in r²SCAN than in the RPA with G₀W₀'s edge, and 0.38 higher in HSE06 (20 and 14% of G₀W₀'s gap). DD-PBE0's and HISS's differed from the RPA's by 2 and 4% of it (root mean squares), though their gaps are 19 and 23% wider. None of those was a one-electron level, or that of a hydroxyl's own search. At 16 sites in ten oxides with other cations than In, Ga and Zn, about 50% more starts were added to r²SCAN's search for a hydroxyl at −1. Fourteen kept their energy within 0.05 eV. One came out 0.09 eV higher, and one 0.74 lower, which lowers its level by about a third of r²SCAN's gap. The following tests are of the same methods in amorphous In–Ga–Zn oxides. At 34 sites r²SCAN's search was repeated with twice the effort and another seed. Of their 60 forms, 49 kept their energy within 0.05 eV. Seven came out lower, by up to 0.4 eV (about 30% of r²SCAN's gap), and four higher, by up to 0.75. Forms in five compositions were relaxed again in cells eight times as large, in r²SCAN at the lower cutoff and with no new search. Some bare vacancies then gave their electrons to the band, and fell by 0.4 to 1.5 eV (30% of r²SCAN's gap or more), so the small cell can hold forms that a film wouldn't. They were all three neutral ones whose filled level lay within 0.3 eV of the conduction edge, three of 13 from there to 0.7, and seven of nine at +1 within 0.6, but none of 13 deeper forms. With electrons kept at the defect, 39 levels moved by 0.05 eV (root mean square; 4% of that gap), and 81 formation energies by 0.06, but 20 others, in which more than five atoms move over 0.5 Å, by 0.18 (15%). Those tests were made before the hydroxyl was searched at −1. With about twice the starts its energy stayed within 0.05 eV at 17 of 24 sites, fell at six, by up to 0.3 eV (about 25% of r²SCAN's gap), and rose at one, by 0.4. A site then also starts from the whole cell's other minima, which lowered about one in eight, by a median of 0.3 eV and up to 1.2. Others may be missed by as much. In cells eight times as large, 20 forms with two electrons trapped beside one H were relaxed again too. Five of the nine whose filled level lay over r²SCAN's conduction edge or within 0.3 eV of it gave them to the band, but none of 11 deeper ones. With their electrons kept, their levels moved by 0.05 eV (root mean square; 3% of r²SCAN's gap). With the hydroxyl, 13 r²SCAN levels differed in VASP by 0.02 eV (2% of the gap), and 11 lay on average 0.57 eV over the RPA's, HSE06's 0.36 over, DD-PBE0's 0.04 under and HISS's 0.06 over (19, 12, 1 and 2% of G₀W₀'s gap). The correction for images puts its whole charge at the H, which by a model of two point charges lowers its level by about 0.02 eV.", "lab_check": "Nothing that this method gives for defects in this film has been checked against measurements. Against six measured amorphous oxides with Sn or Mg, HSE06's gaps were on average 31% too narrow, and HISS's and DD-PBE0's 12 and 15% off (root mean squares). What follows is of the same method in oxides of In, Ga and Zn alone. We found no measured thermodynamic level or formation energy of this defect in an amorphous film, so those and their trends with composition are unchecked. r²SCAN and HSE06 make H a shallow donor in crystalline ZnO, In₂O₃ and β-Ga₂O₃, as H or muonium is observed to be, while DD-PBE0 and HISS put its (+1/−1) level 0.3 eV under β-Ga₂O₃'s conduction edge. In dense amorphous InGaZnO₄ each method makes the lowest H⁺ stabler than the lowest H⁻ up to the conduction edge, in all eight cells, and in HSE06 no neutral atom was stable at any of 58 sites, as measured carriers and muons imply. A hydroxyl beside two trapped electrons, which was searched after that check, is stabler than the cell's lowest H⁺ at the edge in one of them in DD-PBE0 and HISS, and in none in r²SCAN or HSE06. With no bar set, H⁻'s filled level there (at the 50 or so sites where it stood out from the valence band) was on average 27% shallower in HSE06 than a measured state that grows with H but may be OH's, and 3 to 6% deeper in HISS and DD-PBE0. Five of hydrogen's harmonic wavenumbers in crystalline ZnO and In₂O₃ were 5.3% from measured ones in r²SCAN (root mean square, with the stretches' anharmonicity taken out), which just misses our bar of 5%. HSE06's gap of amorphous InGaZnO₄ is 21% under measured ones, and DD-PBE0's and HISS's are 8 to 9% over.", "cell": {"atoms": "In50 Si10 O95", "side_Å": 12.66, "film's_density_g/cm³": 6.14}, "site": "cell 4, site 118, an O that was chosen at random, apart from its cell's others", "cell's_gap_eV": {"r²SCAN": 1.21, "HSE06": 2.25, "DD-PBE0": 3.18, "HISS": 3.22, "HSE06, relaxed": 2.38}, "calculated_static_permittivity_in_the_correction": 13.7, "charges": [{"charge": "+1", "starting_structures": "60, of which 11 went to another place or bonding", "hydrogen_is": "a hydroxyl", "hydrogen": [{"nearest_O_Å": 0.985, "next_O_Å": 1.89, "between_those_O_Å": 2.87, "nearest_O's_metals": "In at 2.29 Å (6 O), In at 2.29 Å (6 O), In at 2.36 Å (6 O)", "Bader_charge_e": 0.6}], "from_the_chosen_site_Å": 3.14, "film's_change": {"furthest_move": "In by 0.67 Å", "move_over_0.5_Å": "1 In", "bonds_broken": "1 In–O", "bonds_made": "1 In–O"}, "atoms_within_3.5_Å_xyz": "H 0.00 0.00 0.00; O 0.05 -0.66 0.73; O -0.32 1.24 -1.39; O 2.00 1.55 0.15; In -0.91 -0.49 -2.36; In 2.27 -0.26 1.42; In -2.02 -0.94 1.67; O 1.37 -0.47 -2.51; In -2.02 2.19 -0.64; In 0.16 -2.92 1.03; In 1.70 1.68 -2.00; O -3.03 0.56 0.60; O -0.91 2.76 1.19", "H's_wavenumbers_cm⁻¹": [3329, 1010, 850], "formation_energy_eV": {"r²SCAN": -0.84, "HSE06": -0.73, "DD-PBE0": -0.35, "HISS": -0.44, "HSE06, relaxed": -0.63}, "of_which_the_images'_correction_in_r²SCAN_eV": 0.11, "a_lower_form_one_hop_away": {"hop": "the proton moves to another O", "barrier_in_r²SCAN_eV": 0.69, "formation_energy_eV": {"r²SCAN": -1.45, "HSE06": -1.29, "DD-PBE0": -0.9, "HISS": -0.93, "HSE06, relaxed": -1.22}}, "to_add_for_a_free_energy_eV": {"for its H, against 0.05 bar of H₂": {"100 °C": 0.44}}}, {"charge": "0", "searched_without": "any start from the hydroxyl beside trapped electrons, which with one electron may be a form too, and the lowest", "starting_structures": "2, of which 2 gave electrons to the conduction band", "no_form": "r²SCAN found none here, and the hybrids weren't tried."}, {"charge": "−1", "searched_as": "H⁻ on metal", "starting_structures": "45, of which 4 went to another place or bonding and 15 gave electrons to the conduction band", "hydrogen_is": "H on metal", "hydrogen": [{"nearest_O_Å": 2.516, "its_metals": "In at 1.91 Å (5 O), In at 1.93 Å (6 O)", "Bader_charge_e": -0.41}], "from_the_chosen_site_Å": 3.42, "film's_change": {"furthest_move": "In by 1.47 Å", "move_over_0.5_Å": "1 In and 1 O", "bonds_broken": "3 In–O", "bonds_made": "2 In–O"}, "atoms_within_3.5_Å_xyz": "H 0.00 0.00 0.00; In 0.56 -1.55 0.96; In 0.06 1.62 1.05; O -2.17 -1.05 -0.72; O 0.67 0.02 2.47; O 2.10 -1.34 -0.78; O -0.47 -0.22 -2.66; O -1.48 2.39 -0.32; O 2.36 1.37 0.75; O -1.98 0.89 1.84; Si -1.83 -1.02 -2.32; In -3.05 0.88 0.01; O -1.09 -2.20 2.09; In 1.79 -0.72 -2.82; O 1.09 2.21 -2.40; O -0.42 -3.43 -0.47", "H's_wavenumbers_cm⁻¹": [1227, 1179, 714], "highest_filled_Kohn–Sham_level_with_over_8%_on_H,_where_near_or_over_the_valence_edge_eV": {"r²SCAN": -1.16, "HSE06": -1.94, "DD-PBE0": -2.83, "HISS": -2.73, "HSE06, relaxed": -2.01}, "formation_energy_eV": {"r²SCAN": 1.39, "HSE06": 1.35, "DD-PBE0": 0.97, "HISS": 1.11, "HSE06, relaxed": 1.29}, "of_which_the_images'_correction_in_r²SCAN_eV": 0.11, "to_add_for_a_free_energy_eV": {"for its H, against 0.05 bar of H₂": {"100 °C": 0.31}}}, {"charge": "−1", "searched_as": "a hydroxyl beside two trapped electrons", "starting_structures": "92, of which 48 gave electrons to the conduction band, 18 went to another place or bonding and 3 trapped their charge elsewhere in the film", "hydrogen_is": "a hydroxyl", "hydrogen": [{"nearest_O_Å": 1.045, "next_O_Å": 1.41, "between_those_O_Å": 2.43, "nearest_O's_metals": "In at 2.12 Å (5 O), In at 2.23 Å (4 O), In at 2.25 Å (5 O)", "Bader_charge_e": 0.64}], "trapped_electrons": {"of_the_highest_filled_level": "In with 4 O has 25% (and gains 0.74 e), In with 5 O has 7% (and gains 0.21 e)", "closest_of_those_metals": "In–In at 3.11 Å, against 3.32 in the perfect film"}, "from_the_chosen_site_Å": 3.0, "film's_change": {"furthest_move": "O by 1.97 Å", "move_over_0.5_Å": "3 O and 2 In", "bonds_broken": "4 In–O", "bonds_made": "2 In–O"}, "atoms_within_3.5_Å_xyz": "H 0.00 0.00 0.00; O 0.60 0.60 0.62; O -0.73 -1.05 -0.59; In 2.43 -0.43 0.87; O -0.48 1.42 -2.24; In -2.37 -1.02 0.78; In -0.08 0.87 2.74; In 0.85 2.76 0.11; In -1.01 -0.58 -2.67; In -0.15 -2.94 0.25; O -0.86 -1.89 2.21; O -1.25 2.74 0.34; O 1.81 -2.50 0.96; O -2.13 0.58 2.37; O 1.83 -0.16 2.82; O -3.36 0.59 -0.18; O 1.18 -0.48 -3.19", "H's_wavenumbers_cm⁻¹": [2207, 1256, 1117], "trapped_electrons'_Kohn–Sham_level_eV": {"r²SCAN": -0.15, "HSE06": -0.61, "DD-PBE0": -1.41, "HISS": -1.03, "HSE06, relaxed": -0.81}, "formation_energy_eV": {"r²SCAN": 0.62, "HSE06": 0.32, "DD-PBE0": -0.06, "HISS": 0.02, "HSE06, relaxed": 0.26}, "of_which_the_images'_correction_in_r²SCAN_eV": 0.06, "to_add_for_a_free_energy_eV": {"for its H, against 0.05 bar of H₂": {"100 °C": 0.4}}, "relaxed_at_+1,_in_r²SCAN_at_the_lower_cutoff": {"over_the_form_given_at_+1_eV": 0.73, "film's_furthest_atom_from_its_first_place_Å": 2.08}}], "level_(+1/−1)_from_the_conduction_edge_eV": {"r²SCAN": 0.73, "HSE06": 0.52, "DD-PBE0": 0.14, "HISS": 0.23, "HSE06, relaxed": 0.45}, "that_level_with_each_form_at_−1_eV": {"searched as H⁻ on metal": {"r²SCAN": 1.11, "HSE06": 1.04, "DD-PBE0": 0.66, "HISS": 0.77, "HSE06, relaxed": 0.96}, "searched as a hydroxyl beside two trapped electrons": {"r²SCAN": 0.73, "HSE06": 0.52, "DD-PBE0": 0.14, "HISS": 0.23, "HSE06, relaxed": 0.45}}, "that_level_with_the_lower_forms_one_hop_away_eV": {"r²SCAN": 1.03, "HSE06": 0.8, "DD-PBE0": 0.42, "HISS": 0.47, "HSE06, relaxed": 0.74}, "stable_charge_at_the_conduction_edge,_before_any_hop": {"r²SCAN": "+1", "HSE06": "+1", "DD-PBE0": "+1", "HISS": "+1", "HSE06, relaxed": "+1"}, "those_methods_agree_on_it": true, "notes": ["In the first form at −1, the film doesn't go back once the defect is undone, but in r²SCAN stays 0.22 eV over where it began.", "In the second form at −1, in r²SCAN, the highest filled level lies over the conduction edge or within 0.3 eV of it, so in a larger cell the band may take its electrons.", "In the second form at −1, the film doesn't go back once the defect is undone, but in r²SCAN stays 1.12 eV over where it began."], "note_on_the_runs": "A run of rough relaxations has up to four, with the time of all and the steps of the longest.", "run_times": ["rough r²SCAN relaxations of a search, in our DFT code, 59 runs (155 to 156 atoms): 61 to 1,893 s each on 4 vCPUs (AMD EPYC, Intel Xeon).", "relaxations with a learned potential, and not DFT, 2 runs (156 atoms): 7 s each on one shared H100.", "r²SCAN relaxation and single point, in our DFT code, 6 runs (155 to 156 atoms): 181 to 756 s each on 8 vCPUs (AMD EPYC, Intel Xeon).", "single points in HSE06, DD-PBE0, HISS, with the search for lower states, in our DFT code, 4 runs (155 to 156 atoms): 36 to 38 s each on one H100.", "HSE06 relaxation and single point, in our DFT code, 4 runs (155 to 156 atoms): 20 to 22 s each on one H100.", "r²SCAN force constants by finite differences, in our DFT code, 3 runs (156 atoms): 181 to 1,176 s each on 8 vCPUs (AMD EPYC, Intel Xeon).", "the molecule H₂ in each method, in our DFT code (2 atoms): 158 s on 8 vCPUs (AMD EPYC).", "single points in r²SCAN, HSE06, DD-PBE0, HISS, with the search for lower states, in our DFT code (155 atoms): 109 s on one H100.", "single points in HSE06, with the search for lower states, in our DFT code (155 atoms): 34 s on one H100."]}